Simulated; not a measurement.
{"formula": "Cu2As2O7", "space_group": "C2/m", "property": "magnetic ground state among collinear orders", "method": {"name": "r²SCAN", "program": "dft", "known_error": "On insulators without a U in our tests, it told rightly whether a magnet has a net moment or is an antiferromagnet in 124 of 135, missed measured ordered moments by 0.4 μB on average, and gave an order to 9 of 22 that really have none. Its competing phases and elements may have used any of our builds. Put on one zero, their energies agreed within 0.13 meV per atom in nine of ten, but about one magnetic run in fifty ended in another state."}, "notes": ["The moments are spins alone, and a site's is that within a sphere whose radius is about 0.4 of its atom's shortest bond.", "A label such as O3 counts that element's sites, in the structure's order.", "A crystal with this formula and space group has been made, but this one began from another, predicted structure, and needn't have the same arrangement of atoms."], "caution": "Some of these results are doubtful; see the notes after them.", "structure": {"cell": {"a": 6.149, "b": 8.677, "c": 4.841, "beta": 96.23}, "sites": [["Cu", "4g", 0, 0.3104, 0], ["As", "4i", 0.2578, 0, 0.3953], ["O", "2c", 0, 0, 0.5], ["O", "4i", 0.4045, 0, 0.7176], ["O", "8j", 0.2495, 0.1679, 0.2126]], "relaxed_in": "r²SCAN", "starting_structure": "a calculated one from the Alexandria database"}, "values": {"magnetic_order": "antiferromagnetic", "kind_of_order_is_decided_in_this_method": true, "net_moment_μB_per_formula_unit": 0.0, "site_moments_μB": {"Cu": [0.68, -0.68], "O3": [0.05, -0.05]}, "list_of_orders": [{"order": "the ground state's order (spins opposed in all of the Cu–Cu pairs at 3.25 Å, all at 3.29 Å and none at 4.84 Å)", "energy_meV_per_magnetic_atom": -17.7}, {"order": "spins opposed in all of the Cu–Cu pairs at 3.25 Å, all at 3.29 Å and all at 4.84 Å", "energy_meV_per_magnetic_atom": -15.8}, {"order": "spins opposed in all of the Cu–Cu pairs at 3.25 Å, none at 3.29 Å and all at 4.84 Å", "energy_meV_per_magnetic_atom": -11.3}, {"order": "spins opposed in half of the Cu–Cu pairs at 3.25 Å, all at 3.29 Å and all at 4.84 Å", "energy_meV_per_magnetic_atom": -11.0}, {"order": "parallel spins", "energy_meV_per_magnetic_atom": 0}]}, "ground_state": {"method": "r²SCAN", "program": "dft", "energy_above_hull_meV_per_atom": 58}, "notes_on_the_results": {"notes": ["By their coarse meshes of k-points, the list's energies can be several meV off.", "Started from a learned potential's guess instead, DFT relaxes the crystal into another form, with space group C2/m and 12.35 Å³ per atom, which is 46 meV per atom lower. That form is antiferromagnetic, with moments of up to 0.69 μB within atomic spheres.", "Another structure of this formula, a measured one (COD 4505377) in space group C2/c, lies 56 meV per atom below the crystal.", "Spins are opposed in all of the Cu–Cu pairs at 3.25 Å and in all at 3.29 Å. The spins form alternating (110) layers, 1.9 to 3.1 Å apart.", "This is the lowest state found from 13 collinear starts. The list's distances and energies, per Cu, are from rougher runs with fewer k-points, on the structure relaxed from parallel spins. With the two compared states relaxed and with the full k-points, this state lies 17.9 meV per Cu below parallel spins. The list leaves out further states, from −9.9 up.", "Without a U, the gap in r²SCAN of a compound with moments on an open d shell can be several times too narrow."]}}